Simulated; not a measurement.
{"formula": "V6Mo5Pd", "space_group": "Immm", "property": "relaxed structure and formation energy", "method": {"name": "r²SCAN", "program": "dft", "known_error": "On alloys and other crystals with few anions or none in our tests, it missed measured formation enthalpies by 0.05 eV per atom and volumes by 1.5% on average. Its competing phases and elements may have used any of our builds. Put on one zero, their energies agreed within 0.13 meV per atom in nine of ten, but about one magnetic run in fifty ended in another state."}, "notes": ["A learned potential took the relaxation's first steps, and DFT finished it. No distortion of lower symmetry was looked for, except any that an order of spins or orbitals brings, so the crystal may be unstable against one.", "The hull is built from a list of measured and predicted phases of these elements, in the same method. Most of those were relaxed by a learned potential and then loosely by DFT, which in a few left the potential's cell as it was.", "In our tests the cohesive energies of 22 transition metals missed by 0.4 eV per atom on average, and a compound carries its elements' errors in proportion.", "The states at the Fermi level are averaged over about 0.1 eV.", "A label such as V1 counts that element's sites, in the structure's order.", "The formation energy is relative to bcc V, bcc Mo and fcc Pd (ferromagnetic in r²SCAN, unlike the real metal; the moments lower that metal by about 10 meV per Pd atom).", "Our list of phases has no other structure of this formula, so none was compared."], "structure": {"cell": {"a": 4.32, "b": 6.099, "c": 12.964}, "sites": [["V", "4g", 0, 0.2387, 0], ["V", "8l", 0, 0.2549, 0.3301], ["Mo", "2b", 0, 0.5, 0.5], ["Mo", "4i", 0, 0, 0.1677], ["Mo", "4j", 0.5, 0, 0.3377], ["Pd", "2c", 0.5, 0.5, 0]], "relaxed_in": "r²SCAN", "before_relaxation": {"source": "a calculated one from the Alexandria database", "space_group": "Immm", "cell": {"a": 4.349, "b": 6.137, "c": 13.034}, "sites": [["V", "4g", 0, 0.2379, 0], ["V", "8l", 0, 0.2554, 0.3299], ["Mo", "2b", 0, 0.5, 0.5], ["Mo", "4i", 0, 0, 0.168], ["Mo", "4j", 0.5, 0, 0.3377], ["Pd", "2c", 0.5, 0.5, 0]]}}, "values": {"formation_energy_eV_per_atom": -0.15, "energy_above_hull_meV_per_atom": 2, "cohesive_energy_eV_per_atom": 5.17, "band_gap_eV": 0.0, "states_at_fermi_level_per_eV_per_atom": 0.52, "unenhanced_sommerfeld_coefficient_mJ_per_K2_per_mol_of_atoms": 1.22, "density_g_per_cm3": 8.67, "volume_Å3_per_atom": 14.23, "magnetic_order": "none", "dimensions_of_bonding": 3, "is_polar": false, "nearest_neighbours_Å": {"V–Mo": 2.6, "V–Pd": 2.68}, "neighbours": {"V1": "6 Mo (2 at 2.60, 2 at 2.62 and 2 at 2.64 Å), 2 Pd at 2.68 Å and 6 V (1 at 2.91, 4 at 3.08 and 1 at 3.19 Å)", "V2": "7 Mo at 2.62 to 2.66 Å, 1 Pd at 2.70 Å and 6 V at 2.99 to 3.11 Å", "Mo1": "8 V (4 at 2.60 and 4 at 2.66 Å), 2 Pd at 3.05 Å and 4 Mo at 3.06 Å", "Mo2": "8 V (4 at 2.62 and 4 at 2.63 Å) and 6 Mo (2 at 3.05, 2 at 3.06 and 2 at 3.09 Å)", "Mo3": "8 V (4 at 2.64 and 4 at 2.66 Å), 2 Pd at 3.02 Å and 4 Mo (2 at 3.05 and 2 at 3.09 Å)", "Pd": "8 V (4 at 2.68 and 4 at 2.70 Å) and 6 Mo (4 at 3.02 and 2 at 3.05 Å)"}, "lowest_mixture_of_other_formulas": [{"formula": "VMo", "space_group": "Pm-3m", "share_of_atoms": 0.417, "formation_energy_eV_per_atom": -0.13, "structure_is_from": "OQMD"}, {"formula": "V4Mo5", "space_group": "C2/m", "share_of_atoms": 0.375, "formation_energy_eV_per_atom": -0.135, "structure_is_from": "OQMD"}, {"formula": "V3Pd2", "space_group": "I4/mmm", "share_of_atoms": 0.208, "formation_energy_eV_per_atom": -0.228, "structure_is_from": "OQMD"}], "energy_above_that_mixture_meV_per_atom": 2}, "notes_on_the_results": {"notes": ["No lower state came from starting with parallel or opposed spins."]}, "run_times": {"relaxation_and_ground_state": ["The learned potential PET-OMat, first guess at the structure, which DFT may not use (12 atoms): 9 s on 4 vCPUs (AMD EPYC).", "r²SCAN single point, 8 runs (12 atoms): from 14 s (48 k-points, spin-polarised) to 46 s (192 k-points, spin-polarised, light settings) on 4 vCPUs (AMD EPYC), summing to 3.8 min.", "r²SCAN single point, 3 runs: from 9 s (12 atoms, 540 k-points) to 24 s (24 atoms, 96 k-points, spin-polarised, light settings) on 16 vCPUs (AMD EPYC), summing to 52 s.", "r²SCAN relaxation, 2 runs (12 atoms, 4 steps): 12 s (240 k-points) and 17 s (540 k-points) on 16 vCPUs (AMD EPYC).", "r²SCAN single point with band energies (12 atoms, 243 k-points, bands at 220 k-points): 15 s on 16 vCPUs (AMD EPYC).", "Together these used 41 vCPU-minutes."]}}